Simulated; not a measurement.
{"formula": "NiPdCu3", "space_group": "P-1", "property": "electric field gradients and quadrupole couplings", "method": {"name": "r²SCAN", "program": "our DFT code", "known_error": "In our tests on 74 crystals, none a known magnet or with a U, 83 quadrupole couplings lay typically 10% from the measured ones, but small ones can be far off, and in four salts with nearly degenerate d orbitals Fe's Mössbauer splittings were mostly 1.6 to 3 times too large."}, "notes": ["The gradients are for atoms at rest. Vzz is the tensor's principal value of largest size. A coupling is the size of eQVzz/h, for the isotope's tabulated quadrupole moment Q (Stone, IAEA, INDC(NDS)-0833, 2021). A site's number counts its element's sites in the structure's order.", "The gradient at Pd is what is left of large parts that cancel. In our repeats of gradients over 0.3 × 10²¹ V/m² that passed our other checks, our DFT code's and VASP's sizes differed by over a quarter at 3 of 36 sites of Pd and 12 of 55 of Pt.", "The gradient at Ni is less sure than the known error says. In our repeats of gradients over 0.3 × 10²¹ V/m² that passed our other checks, our DFT code's and VASP's sizes differed by over a quarter at 17 of 48 sites of Ni and 12 of 44 of Ir, against 4% of all others.", "The gradients are those of the magnetic state, whose order, uneven filling of the orbitals or slight distortion can give a site a gradient or an asymmetry that the structure's symmetry forbids. Where it makes a site's atoms differ, the largest is given. An NQR line leaves out the hyperfine field of that order, which would split it."], "caution": "Some of these results are doubtful; see the notes after them.", "values": {"sites": {"Ni": {"Vzz_1e21_V_per_m2": 2.85, "asymmetry": 0.3, "isotope": "61Ni", "quadrupole_coupling_size_MHz": 11.2, "highest_NQR_line_MHz": 5.67}, "Pd": {"Vzz_1e21_V_per_m2": -1.94, "asymmetry": 0.22, "isotope": "105Pd", "quadrupole_coupling_size_MHz": 31.0, "highest_NQR_line_MHz": 9.21}, "Cu1": {"Vzz_1e21_V_per_m2": -0.83, "asymmetry": 0.26, "Vzz_axis": "at 48° to its shortest bond (to Cu)", "isotope": "63Cu", "quadrupole_coupling_size_MHz": 4.4, "highest_NQR_line_MHz": 2.22}, "Cu2": {"Vzz_1e21_V_per_m2": 1.59, "asymmetry": 0.66, "Vzz_axis": "at 35° to its shortest bond (to Cu)", "isotope": "63Cu", "quadrupole_coupling_size_MHz": 8.43, "highest_NQR_line_MHz": 4.51}, "Cu3": {"Vzz_1e21_V_per_m2": -0.34, "asymmetry": 0.76, "Vzz_axis": "at 69° to its shortest bond (to Ni)", "isotope": "63Cu", "quadrupole_coupling_size_MHz": 1.82, "highest_NQR_line_MHz": 0.992}}}, "structure": {"cell": {"a": 4.431, "b": 5.148, "c": 5.731, "alpha": 103.06, "beta": 97.8, "gamma": 105.81}, "sites": [["Ni", "2i", 0.1026, 0.452, 0.1863], ["Pd", "2i", 0.2831, 0.8423, 0.6008], ["Cu", "2i", 0.1048, 0.9473, 0.1888], ["Cu", "2i", 0.309, 0.3548, 0.6066], ["Cu", "2i", 0.5001, 0.7436, 0.9993]], "relaxed_in": "r²SCAN", "starting_structure": "a calculated one from the Alexandria database"}, "ground_state": {"method": "r²SCAN", "program": "our DFT code", "energy_above_hull_meV_per_atom": 66, "magnetic_order": "antiferromagnetic", "kind_of_order_is_decided_in_this_method": false}, "notes_on_the_results": {"notes": ["By Löwdin's projections, Cu1's d orbitals hold 9.78 electrons, and dxy + dx²−y² − (dxz + dyz)/2 − dz² is 0.00, with z along the axis of Vzz; Cu2's d orbitals hold 9.78 electrons, and dxy + dx²−y² − (dxz + dyz)/2 − dz² is 0.00, with z along the axis of Vzz; Cu3's d orbitals hold 9.78 electrons, and dxy + dx²−y² − (dxz + dyz)/2 − dz² is 0.00, with z along the axis of Vzz. These counts move charge from anions to cations, so they compare only between sites with like neighbours, and to about 0.03 electron. A positive imbalance makes Vzz more positive, but uneven p orbitals, which aren't counted, often outweigh it.", "At Ni and Pd, a coarser mesh of k-points may change the gradient by up to a quarter, or by 0.04 × 10²¹ V/m² where it is small.", "The remaining notes are on the crystal's structure and ground state.", "The magnetic order is undecided, since the lowest states are too close to rank with confidence. Only some starts reach its moments, and DFT often gives such a metal moments that the real one lacks, so this one's may not be real."]}, "run_times": {"this_property": ["Our DFT code, r²SCAN single point with electric field gradients (20 atoms, 840 k-points, spin-polarised): 5.6 min on 32 vCPUs (AMD EPYC).", "Our DFT code, r²SCAN single point with electric field gradients (20 atoms, 420 k-points, spin-polarised): 15 min on 16 vCPUs (Intel Xeon).", "Our DFT code, r²SCAN single point (20 atoms, 480 k-points, spin-polarised): 5.0 min on 16 vCPUs (AMD EPYC).", "Together these used 8.4 vCPU-hours."]}}